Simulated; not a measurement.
{"formula": "Sn3SbSe6", "space_group": "P2_1/m", "property": "Mössbauer parameters", "of": {"nucleus": "119Sn"}, "method": {"name": "r²SCAN+rVV10", "program": "dft", "known_error": "In our tests its isomer shifts missed 27 measured ones by 0.12 mm/s on average, and its splittings were typically a quarter off, and too large for tin(II)."}, "notes": ["The parameters are for atoms at rest. Velocities are for the γ ray of 23.87 keV. The splitting has the sign of eQVzz, for the excited level's tabulated quadrupole moment Q of −132 mb (Stone, IAEA, INDC(NDS)-0833, 2021). A site's number counts its element's sites in the structure's order.", "The isomer shift is against CaSnO₃ or SnO₂, from the density at the nucleus by a straight line that is fitted to the measured shifts of 27 sites. How well it ranks similar crystals hasn't been tested.", "Spin–orbit coupling is left out, which can move the gradients at and beside Sn and Sb. In our tests it moved some heavy elements' by next to nothing, and Bi's in Bi₂Se₃ by over half."], "values": {"sites": {"Sn1": {"isomer_shift_mm_per_s": 2.64, "quadrupole_splitting_mm_per_s": -0.2, "Vzz_1e21_V_per_m2": 2.46, "asymmetry": 0.09, "Vzz_axis": "at 26° to its shortest bond (to Se)"}, "Sn2": {"isomer_shift_mm_per_s": 3.43, "quadrupole_splitting_mm_per_s": 0.71, "Vzz_1e21_V_per_m2": -7.79, "asymmetry": 0.78, "Vzz_axis": "at 54° to its shortest bond (to Se)"}, "Sn3": {"isomer_shift_mm_per_s": 1.64, "quadrupole_splitting_mm_per_s": 0.26, "Vzz_1e21_V_per_m2": -3.05, "asymmetry": 0.35, "Vzz_axis": "along a (towards a neighbouring Se)"}}, "mean_isomer_shift_mm_per_s": 2.57}, "structure": {"cell": {"a": 10.097, "b": 3.952, "c": 13.768, "beta": 99.49}, "sites": [["Sn", "2e", 0.0653, 0.25, 0.2877], ["Sn", "2e", 0.4236, 0.25, 0.819], ["Sn", "2e", 0.6451, 0.25, 0.572], ["Sb", "2e", 0.8356, 0.25, 0.0484], ["Se", "2e", 0.3357, 0.25, 0.2882], ["Se", "2e", 0.3504, 0.25, 0.0095], ["Se", "2e", 0.3765, 0.25, 0.5687], ["Se", "2e", 0.765, 0.25, 0.239], ["Se", "2e", 0.9131, 0.25, 0.5726], ["Se", "2e", 0.9542, 0.25, 0.8699]], "relaxed_in": "r²SCAN+rVV10", "starting_structure": "a calculated one from the Alexandria database"}, "ground_state": {"method": "r²SCAN+rVV10", "program": "dft", "energy_above_hull_meV_per_atom": 41, "magnetic_order": "none"}, "notes_on_the_results": {"notes": ["By Löwdin's projections, Sn1's valence shell holds 1.59 s and 1.94 p electrons, of which the p orbital along the axis of Vzz holds 0.63 electrons, and the two across it 0.65 each on average; Sn2's valence shell holds 1.84 s and 1.79 p electrons, of which the p orbital along the axis of Vzz holds 0.68 electrons, and the two across it 0.56 each on average; Sn3's valence shell holds 1.33 s and 2.05 p electrons, of which the p orbital along the axis of Vzz holds 0.69 electrons, and the two across it 0.68 each on average. These counts move charge from anions to cations, so they compare only between sites with like neighbours, and to about 0.03 electron. In our tests an imbalance of under 0.2 electron followed the gradient poorly. In a few test crystals an s electron was worth about +3.6 mm/s of shift, and a p electron −0.4."]}, "run_times": {"this_property": ["r²SCAN+rVV10 single point with electric field gradients, 2 runs (20 atoms): 39 s (160 k-points) and 72 s (378 k-points) on 16 vCPUs (AMD EPYC).", "r²SCAN+rVV10 single point (20 atoms, 160 k-points): 48 s on 16 vCPUs (AMD EPYC).", "Together these used 42 vCPU-minutes."]}}